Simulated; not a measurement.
{"formula": "GaF3", "space_group": "R-3c", "property": "relaxed structure and ground state", "method": {"name": "r²SCAN-L", "program": "VASP 6.6.1", "in_general": "The crystal is relaxed with density functional theory in VASP, a plane-wave PAW code, using r²SCAN-L, a meta-GGA functional that takes the density's Laplacian in place of the orbitals' kinetic energy, with spin. DFT starts from a learned potential's guess (PET-MAD or PET-OMat) where that lies near the starting structure, and from the starting structure too where the guess goes far. A few collinear magnetic orders are tried wherever a moment survives, and the relaxation keeps the starting symmetry unless such an order lowers it. All this is at 0 K, for perfectly ordered crystals, without zero-point energy, spin–orbit coupling, a Hubbard U or long-range dispersion forces. VASP gives the energies, forces and stresses, and our own optimiser moves the atoms and the cell, with the stress corrected for the finite cutoff. With moments it converges badly in VASP at these settings. In our tests on 16 small magnets a tenth of its runs failed, and only four crystals had a result after four or more hours on 16 CPUs. Four elements that it doesn't take here converged in it to energies that seem too low by over 0.1 eV per atom, and a compound could do the same.", "caveats": ["In our tests this functional took one or more elements, which it isn't run on, to energies that seem too low by over 0.1 eV per atom. A compound could do the same."]}, "values": {"volume_Å3_per_atom": 11.71, "density_g_per_cm3": 4.49, "formation_energy_eV_per_atom": -2.715, "band_gap_eV": 5.46, "least_direct_gap_eV": 5.48, "magnetic_order": "none"}, "structure": {"cell": {"a": 4.967, "c": 13.158}, "sites": [["Ga", "6b", 0, 0, 0], ["F", "18e", 0.3793, 0, 0.25]], "relaxed_in": "r²SCAN-L", "starting_structure": "a measured one from the Crystallography Open Database", "before_relaxation": {"space_group": "R-3c", "cell": {"a": 5.012, "c": 12.99}, "sites": [["Ga", "6b", 0, 0, 0], ["F", "18e", 0.3924, 0, 0.25]]}}, "measured": ["Measured at an unlisted temperature: a = 5.012 Å and c = 12.990 Å (Zeitschrift für Kristallographie - New Crystal Structures 216, 18, 2001; COD 8100893). The relaxed volume is 0.5% smaller. In the measured cell, the relaxed fractional coordinates put every atom within 0.07 Å of its measured place."], "notes_on_the_results": {"notes": ["Relaxed GaF₃: space group R-3c, 8 atoms in the primitive cell, 11.71 Å³ per atom, 4.49 g/cm³", "Neighbours: Ga has 6 F at 1.90 Å [GaF₆ octahedron]. F has 2 Ga at 1.90 Å (143° apart). The shortest Ga–Ga distance is 3.61 Å.", "Formation energy: −2.715 eV per atom, from α-Ga (space group Cmce) and F₂ molecules.", "Magnetism: no moments survive from a start with parallel spins.", "Band gap (r²SCAN-L): 5.46 eV, indirect, from a point near k = (0.11, 0.11, 0) to Γ. At their nearest, the two edges' k-points lie 0.28 Å⁻¹ apart. The least direct gap is 5.48 eV, at Γ. Here k is in the reciprocal axes of the conventional cell."]}, "run_times": {"this_calculation": ["VASP, r²SCAN-L single point, 2 runs (8 atoms): 67 s (6×6×6 k-mesh) and 83 s (4×4×4 k-mesh, spin-polarised, light settings) on 4 vCPUs.", "The learned potential PET-OMat, finite-difference Hessian to precondition DFT's relaxation (8 atoms): 11 s on 4 vCPUs (AMD EPYC).", "VASP, r²SCAN-L relaxation (8 atoms, 4×4×4 k-mesh, 3 steps): 94 s on 4 vCPUs (Intel Xeon).", "VASP, r²SCAN-L single point with band energies (8 atoms, 100 k-points, bands at 113 k-points): 4.0 min on 4 vCPUs (AMD EPYC).", "Together these used 33 vCPU-minutes."]}}